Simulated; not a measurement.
{"step": "RuF5* → RuF4* + F*", "covered_by": "CH3CH(CH2)CH3*, 3 in the cell, or 2.8 a nm²", "abbreviations": {"CH3CH(CH2)CH3": "isobutyl, C4H9"}, "face": "RuAl(100)", "about": "Part of a network of reactions for the thermal atomic layer deposition of RuAl on itself. The slab was cut from the crystal at rev-vdW-DF2's lattice (a = 2.993 Å), and is 8.8 Å thick, with its lowest 57% of atoms held and Al outermost. In rev-vdW-DF2 it had the lowest surface energy of 8 endings of 5 low-index faces that aren't polar, each in its smallest cell, at chemical potentials midway between those of the film's equilibria with its two neighbouring solids. In rev-vdW-DF2's tests of this slab with Cl, CO and an adatom, a finer k-mesh than the energies' moved an energy of adsorption by up to 0.02 eV (0.9%), a wider cell (where the site was the same) by 0.02 eV (0.9%), and more held layers by 0.02 eV (1.2%), where the percentages are of those energies' mean size.", "method": "Plane-wave PAW DFT in our DFT code. rev-vdW-DF2 made the structures and vibrations, from starts that learned potentials proposed, and r²SCAN+rVV10, optB88-vdW and RPBE are single points on those structures. optB88-vdW is close kin to rev-vdW-DF2, so their agreement shows little. RPBE has no dispersion, so it binds large fragments too weakly, to the slab and to each other. A star marks what is adsorbed. Energies are electronic, with no zero-point energy unless they say so. PET-MAD ran with D3 dispersion. The slab is Al48Ru36, with its lowest 48 atoms held, in a cell of 1.07 nm² by 27.5 Å, with a dipole correction. Its k-mesh is 2×2 shifted for structures and 3×3 for energies, which are extrapolated from a Gaussian smearing of 0.2 eV. Each energy had a search for lower electronic states. rev-vdW-DF2's also tested for a magnet, and the other methods have spin only where it found one. In a bond or a structure the slab's atoms are marked (s) and the layer's (l), and z is from the slab's highest atom under the layer alone. Atoms count as bonded within 1.22 times the sum of their covalent radii plus 0.1 Å, and hollows of different stacking aren't told apart. Wavenumbers are with the slab held still, so by the reduced mass the stretch of a bond to one of its atoms is too low, by up to about half where that atom is much the lighter. The layer is held still too, so the stretch of a heavy atom's bond to one of its light atoms can be several times too low. The layer's copies are spectators, and whatever the equation names is added to them. Every structure has that same count, which stay whole on the slab but are arranged anew, and its energy is taken against the layer alone, as its own search arranged it, which needn't be the lowest way. What is added can squeeze the spectators into the rest of a small cell, which can cost more than on a wide face at this coverage. Only a metal atom that is added, bare or in a complex, may bond to spectators, and not if one of its ligands is their like. Any other bond to one counts as another species, and so as another step. Whether such a layer would form, or last at a process's temperature, isn't tested here. Each reactant and product is at its lowest found, in a cell of its own with the whole layer. But RuF5* was sought by landing the free molecule, so a lower form may lie behind a barrier. A path may pass through such a form, and the values still count from the given one.", "the_layer_alone_in_rev-vdW-DF2": {"copies_by_their_bonds": {"C to 1 Al": 3}}, "search": "The learned potential PET-MAD began 18 scans and 40 guesses with the bonds half made, tried tops in 112 further arrangements of the spectators, and refined the lowest. DFT tried 3 of its lowest paths, and a lower one may exist. Moves between sites, of the spectators too, are taken to be faster than the step.", "known_errors": ["Against 15 barriers of small molecules on Ru, Rh, Ir and NiAl, derived from measurements (three are those of functionals that match molecular beams, one of them RPBE), the mean absolute error was 0.41 eV (46% of the mean size) in rev-vdW-DF2, 0.50 (55%) in r²SCAN+rVV10, 0.35 (39%) in optB88-vdW and 0.16 (18%) in RPBE. On average rev-vdW-DF2 put the 7 from the gas 0.56 eV (77%) too low, the 5 splittings on the surface 0.29 eV (31%) too low and the 3 recombinations 0.28 eV (22%) too high. In rev-vdW-DF2, 29 differences between them of over 0.2 eV (0.87 on average) were 58% off, and 86% had the right sign. So rev-vdW-DF2 missed our pass mark (0.2 eV and 25%, with differences under 50% off and 85% right in sign). RPBE met it. Trends between faces are barely tested. No measured case had a halogen, a precursor or a large ligand, or was on Mo or a silicide.", "In all 26 whole reactions that were checked against tabulated enthalpies (of metal halides, carbonyls and RuO₄), all four methods put the way from the gaseous precursor to the film too far uphill, by a mean 1.6 to 1.9 eV a molecule (47% to 57% of the mean size). Their spread doesn't show this error, and how it's shared among the steps is unknown.", "That check is of clean faces. Among spectators only two values were checked, water's binding among O on Ru and CO's barrier to burning among O on Rh (with 0.44 of a layer, against the measured 0.5), and the mean absolute error was 0.18 eV (20% of the mean size) in rev-vdW-DF2, 0.33 (37%) in r²SCAN+rVV10, 0.18 (21%) in optB88-vdW and 0.27 (30%) in RPBE. These are too few for a pass.", "A lower arrangement may exist. A fragment that is no step's reactant has seldom had such a start.", "Of 161 random states and tops on covered faces, a search twice as long from another seed found one lower by over 0.1 eV for 29 (18%), by 1.12 eV at most, and only a higher one for 25. It found one for 1 of the 2 that had none.", "In 14 random cases with no spin in the narrower cells, VASP's r²SCAN+rVV10 gave the saddles' heights over their two ends within 0.008 eV of this program's on average (1.0% of their mean size), and 0.04 eV at worst."], "outcome": "The top is a saddle that was converged on DFT's forces, with a negative curvature along its mode. DFT relaxations from its two sides gave the structures before and after it. Those could stop at 0.05 eV/Å, so either may be a shelf and no true minimum.", "top_above_the_reactants_eV": {"covered": {"rev-vdW-DF2": 0.69, "r²SCAN+rVV10": 0.82, "optB88-vdW": 0.66, "RPBE": 0.76, "range": "0.16 eV, 22% of their mean size (0.16 eV without RPBE)"}, "clean": {"rev-vdW-DF2": 0.65, "r²SCAN+rVV10": 0.72, "optB88-vdW": 0.62, "RPBE": 0.56}}, "top_above_the_free_molecule_eV": {"covered": {"rev-vdW-DF2": -7.84, "r²SCAN+rVV10": -8.1, "optB88-vdW": -8.22, "RPBE": -5.98, "range": "2.24 eV, 30% of their mean size (0.38 eV without RPBE)", "signs": "agree"}, "clean": {"rev-vdW-DF2": -8.28, "r²SCAN+rVV10": -8.49, "optB88-vdW": -8.57, "RPBE": -7.21}}, "rise_of_the_top_from_the_clean_face_eV": {"rev-vdW-DF2": 0.43, "r²SCAN+rVV10": 0.39, "optB88-vdW": 0.35, "RPBE": 1.24, "range": "0.89 eV, 148% of their mean size (0.08 eV without RPBE)", "signs": "agree"}, "rates": {"about": "By transition-state theory, at kT/h over the highest in free energy of the top and the two sides, with no tunnelling, diffusion or count of equivalent paths. Where two fragments meet, a constant is per site, and is to be multiplied by both coverages. The adsorbate's atoms vibrate harmonically on a rigid slab, with imaginary modes and those under 50 cm⁻¹ raised to that, which understates the entropy of what is loosely bound. They leave out the layer's own vibrations and the entropy of its arrangements. The products apart have no energy here, so no rise to them is counted.", "°C": [200, 300, 400], "forward": {"rev-vdW-DF2_zero_point_change_to_the_top_eV": -0.04, "rev-vdW-DF2_prefactor_over_the_top_at_300_°C_per_s": "1.8e+13", "log10_rate_constant_per_s": {"rev-vdW-DF2": [6.3, 7.6, 8.5], "r²SCAN+rVV10": [4.9, 6.4, 7.4], "optB88-vdW": [6.6, 7.8, 8.6], "RPBE": [5.6, 6.9, 7.9], "range": [1.7, 1.4, 1.2], "range_without_RPBE": [1.7, 1.4, 1.2]}}, "from_the_gas": {"about": "Of an ideal gas that is trapped at every collision, and then either leaves or takes this step, on 15 sites a nm². It assumes a free way to where the path begins, which may be a ready hole in the layer, so the real chance may be orders of magnitude lower.", "collisions_per_site_and_s_at_10_Pa": [5800.0, 5200.0, 4800.0], "log10_chance_per_collision_if_the_way_in_is_free": {"rev-vdW-DF2": [0.0, 0.0, 0.0], "r²SCAN+rVV10": [0.0, 0.0, 0.0], "optB88-vdW": [0.0, 0.0, 0.0], "RPBE": [0.0, 0.0, 0.0], "range": [0.0, 0.0, 0.0], "range_without_RPBE": [0.0, 0.0, 0.0]}}}, "in_rev-vdW-DF2": {"apart": {"RuF5*": "Ru to 4 Al and 1 Ru; F to 1 Al (×4)"}, "along_the_path": {"before": {"eV_against_the_top_on_the_structures_mesh": -0.61, "parting_Ru1–F3_Å": 2.11, "bonded": "Ru to 4 Al and 1 Ru; F to 1 Al (×4)"}, "top": {"eV_against_the_top_on_the_structures_mesh": 0.0, "parting_Ru1–F3_Å": 2.73, "bonded": "Ru to 4 Al and 1 Ru; F to 1 Al (×3); F to 2 Al"}, "after": {"eV_against_the_top_on_the_structures_mesh": -1.68, "parting_Ru1–F3_Å": 4.37, "bonded": "Ru to 4 Al and 1 Ru; F to 1 Al (×5)"}}, "at_the_top": {"bonds_to_the_slab_Å": {"Ru1–Al(s)": [2.56, 2.71, 2.78, 2.96], "Ru1–Ru(s)": [3.11], "F2–Al(s)": [1.77], "F3–Al(s)": [1.8, 2.4], "F5–Al(s)": [1.79], "F6–Al(s)": [1.78]}, "own_bonds_Å": {"Ru1–F2": 2.1, "Ru1–F4": 1.93, "Ru1–F5": 2.1, "Ru1–F6": 2.11}, "bader_charge_e": -3.29, "bader_charges_e": {"Ru1": 0.63, "F2": -0.81, "F3": -0.9, "F4": -0.6, "F5": -0.81, "F6": -0.81}, "work_function_eV": {"the_layer_alone": 3.69, "with_it": 5.02}, "wavenumbers_cm-1": "186i 67 73 107 118 142 151 161 169 208 335 370 374 425 448 459 463 550", "to_the_nearest_spectators_Å": ["F6–H(l) 2.25", "F3–H(l) 2.37", "F6–C(l) 3.22"], "structure_Å": "Ru1 0.00 0.00 1.59; F2 0.29 -2.08 1.56; F3 0.11 2.72 1.34; F4 -0.06 0.46 3.46; F5 2.07 0.34 1.62; F6 -2.02 -0.59 1.67; Ru(s) -0.03 -0.25 -1.52; Al(s) -0.44 1.84 -0.13; Al(s) 2.06 0.15 -0.16; Al(s) -2.10 -0.65 -0.11; Al(s) 0.37 -2.34 -0.20; Al(s) 1.16 4.22 -0.22; H(l) -3.78 0.58 2.45; H(l) -0.86 3.34 3.41; C(l) -3.68 -3.33 2.03"}}, "doubts": ["The barrier to getting through the layer from the gas has no estimate here, and may be what limits this step.", "Some of these results are doubtful; see the notes after them."], "notes_on_the_results": {"doubts": ["On PET-MAD 7 of 56 starts of RuF5* broke up, so it may split where it reaches the slab, as most of those starts put it in a ready hole in the layer. Its state is only the lowest that stayed whole.", "On PET-MAD 50 of 112 starts of RuF5* on the clean face broke up, so it may split as it lands. Its state is only the lowest that stayed whole."]}, "run_times": ["a search for a fragment's layers with the learned potential PET-MAD (201 atoms): 7,344 s on 16 vCPUs (AMD EPYC).", "anneals by molecular dynamics, and relaxations with a learned potential, and not DFT (123 atoms): 95 s on one shared H100.", "relaxations with a learned potential, and not DFT (123 atoms): 2 s on one shared H100.", "rev-vdW-DF2 relaxation of a slab in our DFT code, 5 runs (123 atoms): 159 to 425 s each on 16 vCPUs (AMD EPYC).", "rev-vdW-DF2 single point on a slab in our DFT code, with a search for lower electronic states, 3 runs (123 to 129 atoms): 203 to 449 s each on 16 vCPUs (AMD EPYC, Intel Xeon).", "a search for a fragment's poses with the learned potential PET-MAD (90 atoms): 1,112 s on 16 vCPUs (Intel Xeon).", "a search for a step's saddles with the learned potential PET-MAD, 2 runs (90 to 129 atoms): 669 to 3,511 s each on 16 vCPUs (AMD EPYC, Intel Xeon).", "a search for a fragment's poses among spectators with the learned potential PET-MAD (129 atoms): 1,536 s on 16 vCPUs (AMD EPYC).", "rev-vdW-DF2 search for a saddle and its ends in our DFT code, with the learned potential PET-MAD choosing the steps (129 atoms): 1,018 s on 16 vCPUs (AMD EPYC).", "r²SCAN+rVV10 single point on a slab in our DFT code, with a search for lower electronic states, 2 runs (123 to 129 atoms): 146 to 218 s each on 16 vCPUs (AMD EPYC).", "optB88-vdW single point on a slab in our DFT code, with a search for lower electronic states, 2 runs (123 to 129 atoms): 65 to 72 s each on 16 vCPUs (AMD EPYC).", "RPBE single point on a slab in our DFT code, with a search for lower electronic states, 2 runs (123 to 129 atoms): 38 to 57 s each on 16 vCPUs (AMD EPYC).", "rev-vdW-DF2 force constants of an adsorbate by finite differences in our DFT code (129 atoms): 459 s on 16 vCPUs (AMD EPYC)."]}